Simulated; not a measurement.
{"formula": "BaPd2GaSn", "space_group": "P4/nmm", "property": "Mössbauer parameters", "of": {"nucleus": "119Sn"}, "method": {"name": "r²SCAN", "program": "dft", "known_error": "In our tests its isomer shifts missed 27 measured ones by 0.12 mm/s on average, and its splittings were typically a quarter off, and too large for tin(II)."}, "notes": ["The parameters are for atoms at rest. Velocities are for the γ ray of 23.87 keV. The splitting has the sign of eQVzz, for the excited level's tabulated quadrupole moment Q of −132 mb (Stone, IAEA, INDC(NDS)-0833, 2021).", "The isomer shift is against CaSnO₃ or SnO₂, from the density at the nucleus by a straight line that is fitted to the measured shifts of 27 sites. How well it ranks similar crystals hasn't been tested.", "Spin–orbit coupling is left out, which can move the gradients at and beside Sn. In our tests it moved some heavy elements' by next to nothing, and Bi's in Bi₂Se₃ by over half."], "values": {"sites": {"Sn": {"isomer_shift_mm_per_s": 2.03, "quadrupole_splitting_mm_per_s": 1.1, "Vzz_1e21_V_per_m2": -13.3, "asymmetry": 0, "Vzz_axis": "along c"}}}, "structure": {"origin_choice": 2, "cell": {"a": 4.641, "c": 10.549}, "sites": [["Ba", "2c", 0.25, 0.25, 0.235], ["Pd", "2a", 0.75, 0.25, 0], ["Pd", "2c", 0.25, 0.25, 0.6421], ["Ga", "2c", 0.25, 0.25, 0.8905], ["Sn", "2b", 0.75, 0.25, 0.5]], "relaxed_in": "r²SCAN", "starting_structure": "a calculated one from the Open Quantum Materials Database"}, "ground_state": {"method": "r²SCAN", "program": "dft", "energy_above_hull_meV_per_atom": 46, "magnetic_order": "none"}, "notes_on_the_results": {"notes": ["By Löwdin's projections, Sn's valence shell holds 1.41 s and 2.62 p electrons, of which the p orbital along the axis of Vzz holds 0.98 electrons, and the two across it 0.82 each on average. These counts move charge from anions to cations, so they compare only between sites with like neighbours, and to about 0.03 electron. In our tests an imbalance of under 0.2 electron followed the gradient poorly. In a few test crystals an s electron was worth about +3.6 mm/s of shift, and a p electron −0.4."]}, "run_times": {"this_property": ["r²SCAN single point with electric field gradients (10 atoms, 1,690 k-points): 19 s on 16 vCPUs (AMD EPYC).", "r²SCAN single point with electric field gradients (10 atoms, 784 k-points): 32 s on 4 vCPUs (AMD EPYC).", "r²SCAN single point (10 atoms, 384 k-points): 30 s on 4 vCPUs (AMD EPYC).", "Together these used 9.2 vCPU-minutes."]}}